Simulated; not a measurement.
{"formula": "Mn3FeN3", "space_group": "P6_3/mmc", "property": "orbital make-up of the electronic states", "method": {"name": "r²SCAN, with Löwdin's projections of the states", "program": "our DFT code", "known_error": "In our tests on 61 crystals, our DFT code and VASP agreed within 0.05 eV on a centre and 1 point on a share nine times in ten, but another choice of orbitals often changes a share by 10 to 60% of itself, and typically moves a centre by 0.1 eV, or by 0.3 for an early metal's d and 0.7 for a metal's p."}, "notes": ["Our DFT code projects the states on free atoms' orbitals, made orthogonal by Löwdin's method, and our own script averages over energy, so counts and shares are approximate.", "A shell's centre is the mean energy of the middle 80% of its filled states, over all its element's atoms, and its marks are the means around their 10% and 90% points. Its count includes its share of the bonds, so a formally empty shell has one too.", "What a shell has below the lowest energy that is counted, as in the 2s bands of N, O and F, is left out, so its count can be short.", "Energies are from the Fermi level, and states are counted down to −12 eV. A shell may have gaps between its marks, so its centre is a mean and needn't be a level. Weight in a distant band can pull a mark far out, and the centre too.", "Densities of states are of both spins, and are converged to about 5%, except beside narrow peaks and in dips. Those at the Fermi level are averaged over about 0.1 eV, so beside a steep edge they take in its tail.", "The rest of the states lies in shells that aren't named, such as most elements' outer s, or in no orbital, as between the atoms. Most metals' empty p shells aren't projected on, so their neighbours' counts and shares take in part of that weight.", "The remaining notes are on the crystal's structure and ground state.", "r²SCAN can give a metal moments that are too large, or that the real one lacks, and can choose the wrong order.", "r²SCAN's large moments on Mn made several metals' volumes over 5% too large in our tests.", "r²SCAN puts the magnetic metals Cr, Fe and Co too low in energy beside many of their compounds, so this crystal's energy above the hull may be too high."], "caution": "The crystal's structure or ground state is in some doubt; see the notes after the results.", "values": {"filled_shells": {"Mn 3d": {"electrons_per_atom": 5.3, "centre_eV": -3.51, "lower_mark_eV": -6.3, "upper_mark_eV": -1.4}, "Fe 3d": {"electrons_per_atom": 6.3, "centre_eV": -3.46, "lower_mark_eV": -6.3, "upper_mark_eV": -1.1}, "N 2p": {"electrons_per_atom": 4.4, "centre_eV": -5.34, "lower_mark_eV": -7.2, "upper_mark_eV": -1.9}}, "states_at_the_fermi_level_per_eV_per_atom": 0.33, "mean_states_per_eV_per_atom_in_ranges_from_the_fermi_level": {"−1.5 to 0 eV": 0.39, "−0.3 to 0 eV": 0.4, "0 to 0.3 eV": 0.45, "0 to 1.5 eV": 0.57}, "shares_at_the_fermi_level_percent": {"Mn 3d": 43, "Fe 3d": 30, "N 2p": 17, "the rest": 9}, "states_at_the_fermi_level_per_eV_per_atom_of_its_element": {"Mn 3d": 0.33, "Fe 3d": 0.7, "N 2p": 0.13}}, "structure": {"cell": {"a": 6.91, "c": 3.933}, "sites": [["Mn", "6h", 0.8335, 0.667, 0.25], ["Fe", "2c", "1/3", "2/3", 0.25], ["N", "6h", 0.1751, 0.3502, 0.25]], "relaxed_in": "r²SCAN", "starting_structure": "a calculated one from the Materials Project"}, "ground_state": {"method": "r²SCAN", "program": "our DFT code", "energy_above_hull_meV_per_atom": 90, "magnetic_order": "antiferromagnetic"}, "notes_on_the_results": {"notes": ["Within 1.5 eV of the Fermi level the density of states, per eV and atom and averaged over about 0.1 eV, is highest (1.12) at the upper end of that range. Within 1.5 eV of the Fermi level it is lowest (0.11) at −0.65 eV.", "The remaining notes are on the crystal's structure and ground state.", "In its magnetic order, a distortion shifts atoms by up to 0.08 Å, which is averaged out in the structure that is given."]}, "run_times": {"this_property": ["Our DFT code, r²SCAN single point with density of states (28 atoms, 180 k-points, 1,089-point k-mesh for the density of states, spin-polarised): 73 s on 16 vCPUs (AMD EPYC)."]}}